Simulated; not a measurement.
{"formula": "CuAuGa2O4", "space_group": "P-6m2", "property": "point defect", "of": {"defect": "N on O's site", "site": ["O", "2h", "1/3", "2/3", 0.3236]}, "method": {"name": "r²SCAN supercell at one k-point, searched from several starting structures in PBEsol, corrected for its size, and set against HSE06's band edges", "program": "VASP 6.6.1, with our DFT code for the band edges and the permittivity, and pydefect 0.10.1 for the correction", "known_error": "Twenty-four acceptors' levels were 0.26 eV from measured ones on average, and mostly too deep; formation energies were 0.5 eV off for Schottky and Frenkel pairs, nearly all in halides, and a like calculation of neutral oxygen vacancies was 0.8 eV off."}, "notes": ["Charges from +1 to −1 were calculated, in a supercell of 96 atoms whose images lie 10.3 Å apart. There, at one mean-value k-point, away from Γ, VASP relaxed nine defect structures with PBEsol, and then, with r²SCAN, the best at each charge that the defect held. A relaxation stops, often at its first step in the second functional, once it is predicted to gain under 4 meV more in the first or 8 meV in the second, and that gain is counted. One that runs out of steps may have up to 50 meV left. The size correction (after Kumagai and Oba) uses a static permittivity of 8.1 to 12.3 by axis. Of two sites it is on the one that is lowest at a charge of −1, by 0.21 eV in PBEsol. Its other charges were started only there, and on another site its levels may differ.", "The remaining notes are on the crystal's structure and ground state.", "r²SCAN binds monovalent Cu in oxides too weakly against divalent Cu and the metal, by about 0.1 eV for each Cu atom in our test against measurement. So it makes Cu₂O unstable against CuO and Cu, though the real one is stable.", "r²SCAN puts Cu's and Ag's filled d levels too high, so such a compound's gap is typically 0.8 to 1.5 eV too narrow, and can close."], "caution": "Some of these results are doubtful; see the notes after them.", "structure": {"cell": {"a": 2.986, "c": 11.879}, "sites": [["Cu", "1a", 0, 0, 0], ["Au", "1d", "1/3", "2/3", 0.5], ["Ga", "2i", "2/3", "1/3", 0.2402], ["O", "2g", 0, 0, 0.1556], ["O", "2h", "1/3", "2/3", 0.3236]], "relaxed_in": "r²SCAN", "starting_structure": "a calculated one from the Open Quantum Materials Database"}, "values": {"host_band_gap_eV": 1.49, "stable_charges": [0, -1], "transition_levels": [{"charges": "0/-1", "above_valence_band_eV": 0.13, "below_conduction_band_eV": 1.36, "kind": "probably a shallow acceptor"}], "formation_energy_with_fermi_level_at_valence_band_top_eV": {"0": 3.48, "-1": 3.61}, "formation_energy_with_fermi_level_in_mid_gap_eV": 2.87, "growth_for_these_energies": {"favours_the_defect": "most", "chemical_potentials_from_elements_at_0_K_eV": {"N": -1.03, "O": -1.4}, "in_equilibrium_with": ["the phases into which the crystal would decompose, in its place", "elemental Au", "N₂ gas at 1000 K and 1 bar", "solid CuO from the Materials Project", "solid CuAu₂ from Alexandria"]}, "unpaired_electrons": {"0": 1, "-1": 0}}, "ground_state": {"method": "r²SCAN", "program": "our DFT code", "energy_above_hull_meV_per_atom": 77, "magnetic_order": "none"}, "notes_on_the_results": {"notes": ["Aligned by the mean electrostatic potential, HSE06's valence-band top lies 0.51 eV below r²SCAN's, and its conduction-band bottom 0.31 eV above r²SCAN's, whose gap is 0.67 eV with the supercell's settings. These values leave out spin–orbit coupling, which narrows the ground state's gap by 0.09 eV. Unless it is said below, a deep level stays put while those edges move, so its depth changes by that edge's shift.", "At a charge of 0 the hole has a wide orbital made of the band's own states, so that hole's energy is counted from the valence-band top, and moves with it from r²SCAN to HSE06.", "At a charge of −1, it has 3 Ga at 1.94 Å and 1 Au at 2.02 Å, where O had 3 Ga at 1.99 Å and 1 Au at 2.10 Å. At a charge of 0, with one unpaired electron and 50% of the atoms' spin on four Au, it has 3 Ga at 1.96 Å and 1 Au at 2.01 Å, where O had 3 Ga at 1.99 Å and 1 Au at 2.10 Å.", "These energies put the crystal 77 meV per atom above its competing phases of other formulas, so it is taken as level with them, which narrows the chemical potentials' range or fixes them.", "With the Fermi level at the valence-band top, the formation energy is 3.77 eV at a charge of +1. By these runs that charge is never stable, and in a larger cell the defect may not keep it.", "N₂ and O₂ are taken as no richer than at 1000 K and 1 bar, and all else is at 0 K. No growth is in equilibrium with so unstable a crystal. Its own atoms' chemical potentials are on average 0.08 eV higher than those that are used, and one element's may be many times that, which would shift the formation energies, but not the levels.", "The level (0/−1) is probably shallow, since nearly all of its depth is the correction for the cell's size. Only the nearest neighbours are listed, so longer bonds may be left out."]}, "run_times": {"this_property": ["Our DFT code, r²SCAN single point (8 atoms, 128 k-points): 10 s on 4 vCPUs (Intel Xeon).", "Our DFT code, HSE06 single point with band energies (8 atoms, 243 k-points, bands at 2 k-points): 48 s on 16 vCPUs (Intel Xeon).", "Our DFT code, r²SCAN single point with band energies (8 atoms, 300 k-points, bands at 4 k-points): 9 s on 4 vCPUs (Intel Xeon).", "Our DFT code, r²SCAN DFPT Γ-point phonons, permittivity and Born charges with their ground state (8 atoms, 243 k-points, further k-points of its own for the field's response): 52 s on 16 vCPUs (Intel Xeon).", "pydefect, finite-size charge corrections, 9 runs: 2 to 4 s each on 4 vCPUs (Intel Xeon), summing to 29 s.", "Its runs, timed or not, include those on the perfect crystal, and any on an element, but not those behind its hull of competing phases."]}}